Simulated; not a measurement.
{"formula": "La3Co2Sn7", "space_group": "Cmmm", "property": "optical response and colour of a metal", "method": {"name": "r²SCAN", "program": "dft", "known_error": "In our tests on 21 metals, its reflectance near 633 nm missed the measured one by 4 percentage points in the median, but by 19 to 28 in copper, TiN and AuAl₂, and in an earlier test by 38 in VN."}, "notes": ["The spectrum is that of independent particles, without local fields or spin–orbit coupling. The free electrons' damping isn't calculated, but taken as 0.1 eV. The transitions between bands are smeared by 0.1 eV, and their lifetimes, which would smooth peaks and dips, are left out.", "A reflectance is a flat surface's at normal incidence, and the colour is that of its mirror reflection in daylight. They and ε are means over polarisations. The film is free-standing and has that mean ε, and the sunlight is AM1.5G. The sphere is far smaller than the wavelength, and a value for a range is a mean over photon energy.", "These are the figures of the magnetic order that is given, and can change much with that order. The plasma energy and colour can be far off if the moments are false. r²SCAN misplaces the f levels of La, so the transitions from or to them are unreliable.", "The lowest plasmon is taken as the first energy at which ε₁ rises through zero with an ε₂ under 2, or under 5 if that zero is sharp. The strongest peak of energy loss can lie far higher. Over 8 eV ε₁ often grazes zero, so the plasmon can be many eV wide, and another zero could have counted. Its energy hasn't been tested against measurement.", "The remaining notes are on the crystal's structure and ground state.", "r²SCAN puts the magnetic metals Cr, Fe and Co too low in energy beside many of their compounds, so one that has been made can seem unstable, most of all where that element is among its competing phases."], "caution": "The crystal's structure or ground state is in some doubt; see the notes after the results.", "structure": {"cell": {"a": 4.62, "b": 27.691, "c": 4.639}, "sites": [["La", "2a", 0, 0, 0], ["La", "4j", 0, 0.3152, 0.5], ["Co", "4i", 0, 0.1271, 0], ["Sn", "2c", 0.5, 0, 0.5], ["Sn", "4i", 0, 0.2174, 0], ["Sn", "4i", 0, 0.4094, 0], ["Sn", "4j", 0, 0.0907, 0.5]], "relaxed_in": "r²SCAN", "starting_structure": "a measured one from the Crystallography Open Database"}, "values": {"unscreened_plasma_energy_of_free_electrons_eV": 3.07, "least_unscreened_plasma_energy_over_polarisations_eV": 1.96, "polarisation_of_plasmon_and_onset": "along a", "lowest_plasmon_eV": 14.06, "interband_onset_eV": null, "reflectance_percent": {"450 nm": 52, "550 nm": 54, "633 nm": 54, "650 nm": 54}, "permittivity_at_633_nm": {"ε1": 2.7, "ε2": 22}, "interband_ε2": {"0.5 eV": 48, "0.75 eV": 32, "1 eV": 33, "1.25 eV": 28, "1.5 eV": 26, "2 eV": 22, "3 eV": 16, "5 eV": 9.1}, "colour_CIELAB": {"L*": 78, "a*": -1, "b*": 2, "C*": 2}, "sunlight_absorbed_by_an_opaque_piece_percent": 44, "daylight_through_a_10_nm_film_percent": 21, "width_of_hyperbolic_range_eV": 0.0, "absorption_of_a_small_sphere_in_water_um2_per_um3": {"400 to 700 nm": 14, "700 to 1350 nm": 5.1}, "mean_interband_ε2_from_800_to_2500_nm": 32}, "ground_state": {"method": "r²SCAN", "program": "dft", "energy_above_hull_meV_per_atom": 4, "magnetic_order": "ferromagnetic"}, "notes_on_the_results": {"notes": ["The free electrons' plasma energy is 3.07 eV (3.7 along a, 2.0 along b and 3.2 along c). The plasmon is given for light polarised along a, where the crystal conducts best. That polarisation's ε₁ first rises through zero at 1.04 eV, but with an ε₂ of 25 that is too damped to count as a plasmon. The lowest zero that is sharp, or has little loss, is the plasmon at 14.06 eV.", "For light polarised along a, the ε₂ of the transitions between bands is already over 1 at 0.3 eV, the lowest energy that is looked at, so no onset is given. A clear window, in which it stays under 1 just above the plasmon, is looked for only where the plasmon lies under 5 eV.", "At 633 nm, depending on the polarisation, it reflects 52% along a, 56% along b and 53% along c, a contrast of 4 points.", "The absorption of a small sphere of it in water has no strong, clear peak between 0.5 and 5 eV, but rises to 59 μm² per μm³ by 5 eV. The sphere's plasmon needs ε₁ near −3.5 and a small ε₂.", "From 2.00 eV to 3.22 eV, ε₁ is negative for one polarisation and positive for another, and that is the widest of several such stretches. But to count as hyperbolic it has to be larger in size than ε₂ in both, and no such range is 0.05 eV wide. Within that stretch it comes nearest at 2.31 eV, where ε is 2.8 + 23i along a, −3.1 + 22i along b and 0.88 + 18i along c.", "The remaining notes are on the crystal's structure and ground state.", "DFT often gives a metal weak moments that the real one lacks, so this one's may not be real."]}, "run_times": {"this_property": ["r²SCAN single point with independent-particle optics (12 atoms, 480 k-points, 129 empty bands, spin-polarised): 2.2 h on 16 vCPUs (AMD EPYC)."]}}